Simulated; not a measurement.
{"subject": "Diffusion of Cl in place of N, with one N vacancy, along the Σ13 (510)[001] symmetric tilt boundary of TiN (rock salt)", "series": ["Vacancies, alone or with a guest, diffusing along the Σ13 (510)[001] symmetric tilt boundary of TiN (rock salt), in which the moving element changes", "Diffusion of Cl in place of N, with one N vacancy, along grain boundaries of TiN (rock salt), in which the boundary changes"], "method": "Plane-wave PAW r²SCAN, at a cutoff of 510 eV, with no spin–orbit coupling, zero-point energy, tunnelling or entropy. The periodic cell has 232 sites and one defect, 8.5 Å from its images. Its size is fixed, as are the atoms at its second boundary, 13.3 Å away. The perfect crystal's cell has 128 sites, and meshes that are about as dense. A learned potential proposed the defect's forms and the hops between them, some of several atoms at once, within about 4.5 Å of the boundary. An optimiser of ours then relaxed on r²SCAN's forces the forms that might be lowest, and the forms and saddles of the lowest routes, aiming at 0.03 eV/Å, on 4 k-points and with a Gaussian smearing of 0.25 eV. Those runs had no spin. It passed by those of the host's hops that the potential, corrected by the case's DFT results, put about 0.3 eV or more under their route's top. Hops in which atoms pass from site to site in a ring round the cell were left out. Each relaxed hop was traced from end to end, in steps that move no atom by more than about 1 Å, so a short one may have no points but its ends and its top. No frequencies were calculated. Each energy is a single point on 24 k-points, with a search for lower electronic states, extrapolated from a smearing of 0.15 eV. There the program solves a few k-points and interpolates to the rest, and the search's trials take a coarser mesh. The other methods are such single points on r²SCAN's deciding structures, on 24 k-points, scaled to their own volume of TiN: PBEsol (480 eV, lengths × 0.9931) and RPBE (480 eV, lengths × 1.01). Lengths, charges and moments are r²SCAN's. A route is a chain of hops that carries Cl on without end, at least partly along the named direction, and its migration barrier is its highest point over that defect's lowest form. A guest and its vacancy or extra atom travel together, within about half the cell's width, so routes on which they part are left out. Of the host's atoms only N was sent from site to site, so forms and routes with antisites weren't sought, though any that turned up count. They could raise or lower the barrier. Each migration barrier counts from the lowest state in its own cell, so where the boundary binds the mover it can have a higher one than the crystal and still carry more.", "known_errors": "In random cases without a gap, a second search, twice as hard and on another potential, changed the easiest direction's value by 0.03 eV on average (2% of the mean value), and by over 0.1 eV in 4 of 32, and the other direction's by 0.02 eV on average (1% of the mean value), and by over 0.1 eV in 3 of 32. In tests, mostly of metals' grain boundaries, a new search in a cell of about twice the area changed the easiest direction's value by 0.15 eV on average (8% of the mean value), and by over 0.1 eV in 7 of 12, and the other direction's by 0.13 eV on average (6% of the mean value), and by over 0.1 eV in 3 of 11. One ordered boundary or interface at 0 K isn't a real one, which is more disordered and has many routes.", "lab_check": "Too few measurements could be compared to pass or fail our migration barriers in conducting compounds. The mean error of r²SCAN was 1.56 eV for 3 loosely measured activation energies of guests in films of TiN (205% of their size, with all of ours too high). Such measurements disagree widely, and a film may have open gaps between its grains.", "clean_boundary": {"method": "r²SCAN", "crystal": "rock salt", "sigma": 13, "disorientation_deg": 22.62, "energy_J_m2": 2.165, "excess_volume_A": 1.24, "work_of_separation_J_m2": 1.45, "roomiest_hole_radius_A": 2.83, "roomiest_hole_radius_in_the_bulk_A": 1.83, "repeat_in_coincidence_cells": 1, "found_by": "A search of 475 trials on interatomic potentials, ranked by the learned PET-MAD, varied the grains' slide, the boundary's number of atoms and its repeat, at the crystal's composition. r²SCAN relaxed the lowest candidates, and this is the lowest of those that ended soundly, or the simplest that ties with it."}, "doubts": ["Some of these results are doubtful; see the notes after them."], "in_the_perfect_crystal": [{"defect": "Cl in place of N, with one N vacancy", "searched": {"PET-MAD": {"starts": 20, "forms": 7, "paths": 16}, "r²SCAN": {"forms": 6, "paths": 2, "further_tops_looked_at": 1}}, "forms": [{"form": "A", "Cl": {"neighbours_A": {"Ti": [2.37, 2.37, 2.37, 2.37, 2.37, 2.38]}, "next_atom_beyond_those_A": 2.98, "Voronoi_volume_A3": 12.5, "from_the_nearest_N_site_A": 0.0}, "emptiest_N_site_before_it_was_emptied": {"neighbours_A": {"Ti": [2.12, 2.12, 2.12, 2.12, 2.12, 2.12]}, "next_atom_beyond_those_A": 2.99, "Voronoi_volume_A3": 9.5}, "nearest_atom_to_that_site_now_A": 2.18, "Cl_to_that_A": 5.19, "over_the_lowest_form_eV": {"r²SCAN": 0.0}}, {"form": "B", "Cl": {"neighbours_A": {"Ti": [2.37, 2.37, 2.37, 2.37, 2.37, 2.37]}, "next_atom_beyond_those_A": 2.99, "Voronoi_volume_A3": 12.5, "from_the_nearest_N_site_A": 0.01}, "emptiest_N_site_before_it_was_emptied": {"neighbours_A": {"Ti": [2.12, 2.12, 2.12, 2.12, 2.12, 2.12]}, "next_atom_beyond_those_A": 2.99, "Voronoi_volume_A3": 9.5}, "nearest_atom_to_that_site_now_A": 2.17, "Cl_to_that_A": 6.69, "over_the_lowest_form_eV": {"r²SCAN": 0.01}}, {"form": "C", "Cl": {"neighbours_A": {"Ti": [2.33, 2.34, 2.36, 2.37, 2.38, 2.38]}, "next_atom_beyond_those_A": 2.97, "Voronoi_volume_A3": 12.5, "from_the_nearest_N_site_A": 0.02, "Bader_charge_e": -0.93}, "emptiest_N_site_before_it_was_emptied": {"neighbours_A": {"Ti": [2.12, 2.12, 2.12, 2.12, 2.12, 2.12]}, "next_atom_beyond_those_A": 2.99, "Voronoi_volume_A3": 9.5}, "nearest_atom_to_that_site_now_A": 2.17, "Cl_to_that_A": 2.97, "over_the_lowest_form_eV": {"r²SCAN": 0.07}}], "main_hops": [{"hop": 1, "between_forms": ["A", "C"], "atoms_that_move_A": [["N", 2.98]], "N_at_the_top": {"neighbours_A": {"Ti": [1.82, 1.82, 2.03]}, "next_atom_beyond_those_A": 2.28, "Voronoi_volume_A3": 10.7, "Bader_charge_e": -1.62}, "top_over_its_two_ends_eV": {"r²SCAN": [3.66, 3.59]}, "top_over_the_lowest_form_eV": {"r²SCAN": 3.66}}, {"hop": 2, "between_forms": ["C", "C"], "atoms_that_move_A": [["Cl", 2.94]], "Cl_at_the_top": {"neighbours_A": {"Ti": [2.07, 2.07]}, "next_atom_beyond_those_A": 2.37, "Voronoi_volume_A3": 12.8, "Bader_charge_e": -1.05}, "top_over_its_two_ends_eV": {"r²SCAN": [3.65, 3.65]}, "top_over_the_lowest_form_eV": {"r²SCAN": 3.72}}], "lowest_route_in_any_direction": {"hops_in_a_repeat": 7, "repeat_A": 3.0, "highest_hop": 2, "migration_barrier_eV": {"r²SCAN": 3.72, "PBEsol": 3.47, "RPBE": 3.32}}}], "at_the_boundary": [{"defect": "Cl in place of N, with one N vacancy", "searched": {"PET-MAD": {"starts": 192, "forms": 250, "paths": 1086}, "r²SCAN": {"forms": 46, "paths": 19, "further_tops_looked_at": 16}}, "forms": [{"form": "A", "Cl": {"height_A": 0.16, "neighbours_A": {"Ti": [2.4, 2.49]}, "next_atom_beyond_those_A": 2.77, "Voronoi_volume_A3": 23.4, "from_the_nearest_N_site_A": 2.64, "Bader_charge_e": -0.77}, "emptiest_N_site_before_it_was_emptied": {"height_A": 3.28, "neighbours_A": {"Ti": [2.1, 2.11, 2.11, 2.12, 2.12, 2.21]}, "next_atom_beyond_those_A": 2.83, "Voronoi_volume_A3": 9.6}, "nearest_atom_to_that_site_now_A": 2.18, "Cl_to_that_A": 6.77, "over_the_lowest_form_eV": {"r²SCAN": 0.0}}, {"form": "B", "Cl": {"height_A": 0.51, "neighbours_A": {"Ti": [2.65, 2.71, 2.8, 2.82, 2.83]}, "next_atom_beyond_those_A": 3.25, "Voronoi_volume_A3": 24.1, "from_the_nearest_N_site_A": 1.56, "Bader_charge_e": -0.83}, "emptiest_N_site_before_it_was_emptied": {"height_A": 3.28, "neighbours_A": {"Ti": [2.1, 2.11, 2.11, 2.12, 2.12, 2.21]}, "next_atom_beyond_those_A": 2.83, "Voronoi_volume_A3": 9.6}, "nearest_atom_to_that_site_now_A": 2.17, "Cl_to_that_A": 6.1, "over_the_lowest_form_eV": {"r²SCAN": 0.02}}, {"form": "C", "Cl": {"height_A": 0.52, "neighbours_A": {"Ti": [2.64, 2.7, 2.79, 2.79, 2.8]}, "next_atom_beyond_those_A": 3.25, "Voronoi_volume_A3": 23.7, "from_the_nearest_N_site_A": 1.56, "Bader_charge_e": -0.83}, "emptiest_N_site_before_it_was_emptied": {"height_A": 0.96, "neighbours_A": {"Ti": [1.93, 1.99, 2.12, 2.12, 2.16]}, "next_atom_beyond_those_A": 2.83, "Voronoi_volume_A3": 12.1}, "nearest_atom_to_that_site_now_A": 1.89, "Cl_to_that_A": 4.7, "over_the_lowest_form_eV": {"r²SCAN": 0.05}}, {"form": "D", "Cl": {"height_A": 0.19, "neighbours_A": {"Ti": [2.4, 2.58], "N": [2.81, 2.94, 2.95]}, "next_atom_beyond_those_A": 3.18, "Voronoi_volume_A3": 23.3, "from_the_nearest_N_site_A": 2.69, "Bader_charge_e": -0.75}, "emptiest_N_site_before_it_was_emptied": {"height_A": 3.28, "neighbours_A": {"Ti": [2.1, 2.11, 2.11, 2.12, 2.12, 2.21]}, "next_atom_beyond_those_A": 2.83, "Voronoi_volume_A3": 9.6}, "nearest_atom_to_that_site_now_A": 2.1, "Cl_to_that_A": 6.83, "over_the_lowest_form_eV": {"r²SCAN": 0.66}}, {"form": "E", "Cl": {"height_A": 0.19, "neighbours_A": {"Ti": [2.4, 2.68, 3.17], "N": [2.81, 2.9, 2.93]}, "next_atom_beyond_those_A": 3.18, "Voronoi_volume_A3": 23.4, "from_the_nearest_N_site_A": 2.68, "Bader_charge_e": -0.75}, "emptiest_N_site_before_it_was_emptied": {"height_A": 3.28, "neighbours_A": {"Ti": [2.1, 2.11, 2.11, 2.12, 2.12, 2.21]}, "next_atom_beyond_those_A": 2.83, "Voronoi_volume_A3": 9.6}, "nearest_atom_to_that_site_now_A": 2.11, "Cl_to_that_A": 5.57, "over_the_lowest_form_eV": {"r²SCAN": 0.77}}, {"form": "F", "Cl": {"height_A": 0.95, "neighbours_A": {"Ti": [2.34, 2.34, 2.38, 2.47, 2.51, 2.57]}, "next_atom_beyond_those_A": 2.93, "Voronoi_volume_A3": 13.7, "from_the_nearest_N_site_A": 0.19, "Bader_charge_e": -0.93, "moment_muB": 0.02}, "emptiest_N_site_before_it_was_emptied": {"height_A": 3.28, "neighbours_A": {"Ti": [2.1, 2.11, 2.11, 2.12, 2.12, 2.21]}, "next_atom_beyond_those_A": 2.83, "Voronoi_volume_A3": 9.6}, "nearest_atom_to_that_site_now_A": 2.16, "Cl_to_that_A": 3.21, "over_the_lowest_form_eV": {"r²SCAN": 3.64}}, {"form": "G", "Cl": {"height_A": 0.9, "neighbours_A": {"Ti": [2.35, 2.36, 2.36, 2.43, 2.56, 2.63]}, "next_atom_beyond_those_A": 2.91, "Voronoi_volume_A3": 13.8, "from_the_nearest_N_site_A": 0.25, "Bader_charge_e": -0.93, "moment_muB": 0.02}, "emptiest_N_site_before_it_was_emptied": {"height_A": 3.7, "neighbours_A": {"Ti": [2.01, 2.1, 2.1, 2.12, 2.12, 2.12]}, "next_atom_beyond_those_A": 2.99, "Voronoi_volume_A3": 9.2}, "nearest_atom_to_that_site_now_A": 2.01, "Cl_to_that_A": 3.16, "over_the_lowest_form_eV": {"r²SCAN": 4.04}}, {"form": "H", "Cl": {"height_A": 2.08, "neighbours_A": {"Ti": [2.39, 2.41, 2.41, 2.52], "N": [2.58, 2.58]}, "next_atom_beyond_those_A": 2.94, "Voronoi_volume_A3": 14.9, "from_the_nearest_N_site_A": 0.84, "Bader_charge_e": -0.87, "moment_muB": 0.03}, "emptiest_N_site_before_it_was_emptied": {"height_A": 1.12, "neighbours_A": {"Ti": [1.99, 2.12, 2.12, 2.13, 2.27, 2.37]}, "next_atom_beyond_those_A": 2.96, "Voronoi_volume_A3": 10.3}, "nearest_atom_to_that_site_now_A": 2.16, "Cl_to_that_A": 2.76, "host_atoms_well_off_their_sites": 1, "over_the_lowest_form_eV": {"r²SCAN": 4.87}}, {"form": "I", "Cl": {"height_A": 1.0, "neighbours_A": {"Ti": [2.34, 2.34, 2.46, 2.46, 2.5]}, "next_atom_beyond_those_A": 2.82, "Voronoi_volume_A3": 14.7, "from_the_nearest_N_site_A": 0.16, "Bader_charge_e": -0.85, "moment_muB": 0.0}, "emptiest_N_site_before_it_was_emptied": {"height_A": 2.92, "neighbours_A": {"Ti": [2.05, 2.07, 2.12, 2.12, 2.16, 2.17]}, "next_atom_beyond_those_A": 2.93, "Voronoi_volume_A3": 9.5}, "nearest_atom_to_that_site_now_A": 2.16, "Cl_to_that_A": 3.15, "host_atoms_well_off_their_sites": 1, "over_the_lowest_form_eV": {"r²SCAN": 4.88}}], "main_hops": [{"hop": 1, "between_forms": ["D", "E"], "atoms_that_move_A": [["Cl", 2.15]], "Cl_at_the_top": {"height_A": 0.07, "neighbours_A": {"Ti": [2.57, 2.96, 3.05, 3.11, 3.17], "N": [2.8, 2.89, 2.93, 3.11, 3.17, 3.32]}, "next_atom_beyond_those_A": 3.39, "Voronoi_volume_A3": 24.1, "Bader_charge_e": -0.78}, "top_over_its_two_ends_eV": {"r²SCAN": [0.19, 0.08]}, "top_over_the_lowest_form_eV": {"r²SCAN": 0.85}}, {"hop": 2, "between_forms": ["D", "A"], "atoms_that_move_A": [["N", 2.61]], "N_at_the_top": {"height_A": 2.16, "neighbours_A": {"Ti": [1.88, 1.91, 2.24, 2.24]}, "next_atom_beyond_those_A": 2.64, "Voronoi_volume_A3": 11.0, "Bader_charge_e": -1.74}, "top_over_its_two_ends_eV": {"r²SCAN": [1.88, 2.54]}, "top_over_the_lowest_form_eV": {"r²SCAN": 2.54}}, {"hop": 3, "between_forms": ["H", "I"], "atoms_that_move_A": [["Cl", 2.71], ["Ti", 1.33]], "Cl_at_the_top": {"height_A": 1.59, "neighbours_A": {"Ti": [2.26, 2.69, 2.69, 2.7, 2.7], "N": [2.5, 2.5, 2.65, 2.93, 2.93]}, "next_atom_beyond_those_A": 3.11, "Voronoi_volume_A3": 15.1, "Bader_charge_e": -0.83, "moment_muB": 0.02}, "top_over_its_two_ends_eV": {"r²SCAN": [1.43, 1.42]}, "top_over_the_lowest_form_eV": {"r²SCAN": 6.3}}, {"hop": 4, "between_forms": ["one that isn't listed", "F"], "atoms_that_move_A": [["N", 2.99]], "N_at_the_top": {"height_A": 2.63, "neighbours_A": {"Ti": [1.83, 1.94, 1.95]}, "next_atom_beyond_those_A": 2.3, "Voronoi_volume_A3": 10.9, "Bader_charge_e": -1.65, "moment_muB": -0.01}, "top_over_the_lowest_form_eV": {"r²SCAN": 6.6}}, {"hop": 5, "between_forms": ["F", "G"], "atoms_that_move_A": [["N", 2.97]], "N_at_the_top": {"height_A": 3.03, "neighbours_A": {"Ti": [1.86, 1.89, 1.98, 2.23]}, "next_atom_beyond_those_A": 2.56, "Voronoi_volume_A3": 10.7, "Bader_charge_e": -1.67, "moment_muB": -0.0}, "top_over_its_two_ends_eV": {"r²SCAN": [3.0, 2.6]}, "top_over_the_lowest_form_eV": {"r²SCAN": 6.65}}], "lowest_route_along_[001]": {"hops_in_a_repeat": 16, "repeat_A": {"[001]": 4.23, "[1-50]": 0.0}, "highest_hop": 2, "migration_barrier_eV": {"r²SCAN": 2.54, "PBEsol": 2.47, "RPBE": 2.19}}, "lowest_route_along_[1-50]": {"hops_in_a_repeat": 23, "repeat_A": {"[001]": 0.0, "[1-50]": 10.79}, "highest_hop": 5, "migration_barrier_eV": {"r²SCAN": 6.65, "PBEsol": 6.68, "RPBE": 6.05}}}], "result": {"in the perfect crystal": {"migration_barrier_eV": {"r²SCAN": 3.72, "PBEsol": 3.47, "RPBE": 3.32}}, "along [001]": {"migration_barrier_eV": {"r²SCAN": 2.54, "PBEsol": 2.47, "RPBE": 2.19}}, "along [1-50]": {"migration_barrier_eV": {"r²SCAN": 6.65, "PBEsol": 6.68, "RPBE": 6.05}}, "segregation_energy_eV_negative_if_bound": {"r²SCAN": -4.56, "PBEsol": -4.34, "RPBE": -4.16}, "easiest_top_over_the_lowest_state_in_the_perfect_crystal_eV": {"r²SCAN": -2.02, "PBEsol": -1.87, "RPBE": -1.98}, "easiest_direction_less_the_perfect_crystal_eV": {"r²SCAN": -1.18, "PBEsol": -1.0, "RPBE": -1.14}, "agreement": "The methods agree on the sign. In r²SCAN, PBEsol and RPBE the migration barrier is lower along the boundary. They span 0.18 eV, or 15% of the largest.", "with_the_segregation_energy_counted": {"about": "That difference plus the segregation energy is the change in the activation energy of the flux that this defect carries, while it's dilute and in equilibrium with the perfect crystal. A strongly bound one soon fills its sites, and then gains less. Another defect may carry more.", "easiest_direction_less_the_perfect_crystal_eV": {"r²SCAN": -5.74, "PBEsol": -5.34, "RPBE": -5.3}, "agreement": "The methods agree on the sign. In r²SCAN, PBEsol and RPBE that flux has a lower activation energy along the boundary. They span 0.44 eV, or 8% of the largest."}, "log10_rates": {"about": "The common logarithm of (kT/h) exp(−E/kT), per second, with that migration barrier as E. The prefactor is assumed, and entropies and correlation are left out, so it may be off by a few powers of ten. It's for a defect that is already there.", "at_100_C": {"easiest direction": {"r²SCAN": -21.4, "PBEsol": -20.5, "RPBE": -16.7, "spread": 4.7}, "perfect crystal": {"r²SCAN": -37.4, "PBEsol": -34.0, "RPBE": -31.9, "spread": 5.5}}, "at_400_C": {"easiest direction": {"r²SCAN": -5.9, "PBEsol": -5.3, "RPBE": -3.2, "spread": 2.7}, "perfect crystal": {"r²SCAN": -14.7, "PBEsol": -12.8, "RPBE": -11.7, "spread": 3.0}}}}, "structures": {"of": "Cl in place of N, with one N vacancy, at the boundary, relaxed in r²SCAN", "cell_A": [[8.4644, 0.0, 0.0], [4.2322, 10.79, 0.0], [0.0, 0.0, 26.5496]], "boundary_at_z_A": 13.27, "symbols": "Ti Ti Ti Ti Ti Ti Ti Ti Ti Ti Ti Ti N N N N N N N N N N N N Ti Ti Ti Ti Ti Ti Ti Ti Ti Ti Ti Ti Ti Ti Ti Ti Ti Ti Ti Ti Ti Ti Ti Ti Ti Ti Ti Ti Ti Ti Ti Ti Ti Ti Ti Ti Ti Ti Ti Ti Ti Ti Ti Ti Ti Ti Ti Ti Ti Ti Ti Ti Ti Ti Ti Ti Ti Ti Ti Ti Ti Ti Ti Ti Ti Ti Ti Ti Ti Ti Ti Ti Ti Ti Ti Ti Ti Ti Ti Ti Ti Ti Ti Ti Ti Ti Ti Ti Ti Ti Ti Ti Ti Ti Ti Ti Ti Ti Ti Ti Ti Ti Ti Ti N N N N N N N N N N N N N N N N N N N N N N N N N N N N N N N N N N N N N N N N N N N N N N N N N N N N N N N N N N N N N N N N N N N N N N N N N N N N N N N N N N N N N N N N N N N N N N N N N N N N N N Cl", "lowest_form_A": [[3.17, 7.29, 0.97], [1.06, 5.28, 1.25], [3.17, 3.27, 1.74], [1.06, 3.27, 24.81], [3.17, 5.28, 25.3], [1.06, 7.29, 25.58], [7.41, 7.29, 0.97], [5.29, 5.28, 1.25], [7.41, 3.27, 1.74], [5.29, 3.27, 24.81], [7.41, 5.28, 25.3], [5.29, 7.29, 25.58], [1.06, 7.42, 0.96], [3.17, 5.31, 1.12], [1.06, 3.24, 1.57], [3.17, 3.24, 24.98], [1.06, 5.31, 25.43], [3.17, 7.42, 25.59], [5.29, 7.42, 0.96], [7.41, 5.31, 1.12], [5.29, 3.24, 1.57], [7.41, 3.24, 24.98], [5.29, 5.31, 25.43], [7.41, 7.42, 25.59], [1.06, 1.26, 2.19], [3.17, 10.07, 2.61], [1.06, 7.98, 2.87], [3.17, 5.8, 3.33], [1.06, 3.75, 3.74], [3.17, 1.68, 4.16], [1.06, 10.37, 4.61], [3.17, 8.3, 4.96], [1.06, 6.24, 5.36], [3.17, 4.16, 5.79], [1.06, 2.1, 6.19], [3.18, 0.02, 6.63], [1.06, 8.72, 7.08], [3.2, 6.65, 7.52], [1.06, 4.59, 7.89], [3.19, 2.54, 8.34], [1.06, 0.43, 8.65], [3.18, 9.12, 9.12], [1.06, 7.07, 9.55], [3.07, 5.03, 9.96], [1.06, 2.87, 10.34], [3.16, 0.77, 10.66], [1.06, 9.56, 11.09], [3.2, 7.54, 11.55], [1.06, 5.6, 12.12], [3.34, 3.57, 12.27], [1.06, 3.36, 14.19], [3.14, 5.51, 14.46], [1.06, 7.5, 15.01], [3.17, 9.51, 15.48], [1.06, 0.73, 15.83], [3.17, 2.82, 16.11], [1.06, 4.97, 16.55], [3.18, 7.02, 17.01], [1.06, 9.1, 17.45], [3.16, 0.41, 17.89], [1.06, 2.48, 18.2], [3.17, 4.55, 18.64], [1.06, 6.63, 19.04], [3.17, 8.69, 19.47], [1.06, -0.01, 19.92], [3.17, 2.07, 20.36], [1.06, 4.13, 20.77], [3.17, 6.21, 21.18], [1.06, 8.28, 21.59], [3.17, 10.36, 21.94], [1.06, 1.67, 22.38], [3.17, 3.73, 22.81], [1.06, 5.79, 23.21], [3.17, 7.97, 23.68], [1.06, 10.05, 23.94], [3.17, 1.25, 24.36], [5.29, 1.26, 2.19], [7.41, 10.07, 2.61], [5.29, 7.98, 2.87], [7.41, 5.8, 3.33], [5.29, 3.75, 3.75], [7.41, 1.68, 4.16], [5.29, 10.38, 4.61], [7.41, 8.3, 4.96], [5.29, 6.24, 5.38], [7.42, 4.16, 5.79], [5.29, 2.08, 6.2], [7.4, 0.02, 6.63], [5.29, 8.71, 7.08], [7.39, 6.65, 7.52], [5.29, 4.56, 7.81], [7.39, 2.54, 8.34], [5.29, 0.45, 8.66], [7.4, 9.12, 9.12], [5.29, 7.12, 9.53], [7.51, 5.03, 9.96], [5.29, 2.78, 10.38], [7.42, 0.76, 10.66], [5.29, 9.58, 11.09], [7.38, 7.54, 11.55], [5.29, 5.65, 12.29], [7.24, 3.58, 12.27], [5.29, 3.48, 14.26], [7.44, 5.51, 14.46], [5.29, 7.51, 15.02], [7.41, 9.51, 15.48], [5.29, 0.7, 15.9], [7.41, 2.81, 16.11], [5.29, 4.98, 16.59], [7.4, 7.02, 17.01], [5.29, 9.11, 17.46], [7.42, 0.41, 17.89], [5.29, 2.49, 18.23], [7.41, 4.55, 18.64], [5.29, 6.62, 19.06], [7.41, 8.69, 19.47], [5.29, -0.01, 19.91], [7.41, 2.07, 20.36], [5.29, 4.13, 20.76], [7.41, 6.21, 21.18], [5.29, 8.28, 21.59], [7.41, 10.36, 21.94], [5.29, 1.67, 22.38], [7.41, 3.73, 22.81], [5.29, 5.79, 23.22], [7.41, 7.97, 23.68], [5.29, 10.05, 23.94], [7.41, 1.25, 24.36], [3.18, 1.23, 2.02], [1.06, 10.01, 2.49], [3.17, 7.92, 2.92], [1.06, 5.8, 3.29], [3.17, 3.73, 3.7], [1.06, 1.67, 4.14], [3.17, 10.39, 4.57], [1.06, 8.32, 5.0], [3.18, 6.24, 5.41], [1.06, 4.17, 5.82], [3.17, 2.1, 6.24], [1.06, 0.01, 6.63], [3.18, 8.72, 7.05], [1.06, 6.65, 7.47], [3.18, 4.59, 7.89], [1.06, 2.51, 8.3], [3.18, 0.43, 8.7], [1.06, 9.15, 9.14], [3.18, 7.08, 9.59], [1.06, 5.02, 10.02], [3.17, 2.9, 10.39], [1.06, 0.83, 10.68], [3.18, 9.61, 11.25], [1.06, 7.59, 11.72], [3.18, 5.55, 12.18], [3.16, 3.34, 14.18], [1.06, 5.44, 14.37], [3.17, 7.53, 14.86], [1.06, 9.55, 15.3], [3.19, 0.77, 15.8], [1.06, 2.86, 16.16], [3.17, 4.97, 16.55], [1.06, 7.04, 16.96], [3.17, 9.11, 17.42], [1.06, 0.39, 17.87], [3.17, 2.47, 18.26], [1.06, 4.55, 18.66], [3.17, 6.61, 19.09], [1.06, 8.69, 19.51], [3.17, -0.01, 19.92], [1.06, 2.08, 20.3], [3.17, 4.14, 20.73], [1.06, 6.21, 21.14], [3.17, 8.29, 21.56], [1.06, 10.37, 21.98], [3.17, 1.65, 22.42], [1.06, 3.72, 22.85], [3.17, 5.79, 23.26], [1.06, 7.91, 23.63], [3.17, 10.0, 24.06], [1.06, 1.22, 24.53], [7.41, 1.23, 2.02], [5.29, 10.01, 2.5], [7.41, 7.92, 2.92], [5.29, 5.81, 3.29], [7.41, 3.73, 3.7], [5.29, 1.66, 4.14], [7.41, 10.39, 4.57], [5.29, 8.32, 4.99], [7.41, 6.24, 5.41], [5.29, 4.17, 5.8], [7.41, 2.1, 6.24], [5.29, 0.01, 6.64], [7.41, 8.72, 7.05], [5.29, 6.64, 7.47], [7.41, 4.59, 7.89], [5.29, 2.51, 8.28], [7.4, 0.43, 8.7], [5.29, 9.15, 9.14], [7.4, 7.08, 9.59], [7.41, 2.9, 10.39], [5.29, 0.8, 10.77], [7.4, 9.61, 11.25], [5.29, 7.6, 11.72], [7.4, 5.55, 12.18], [5.29, 3.48, 12.27], [7.42, 3.34, 14.18], [5.29, 5.46, 14.42], [7.41, 7.53, 14.85], [5.29, 9.5, 15.38], [7.39, 0.77, 15.8], [5.29, 2.84, 16.19], [7.41, 4.97, 16.54], [5.29, 7.05, 16.98], [7.41, 9.11, 17.42], [5.29, 0.39, 17.85], [7.41, 2.47, 18.26], [5.29, 4.55, 18.67], [7.41, 6.61, 19.09], [5.29, 8.69, 19.51], [7.41, -0.01, 19.91], [5.29, 2.07, 20.31], [7.41, 4.14, 20.73], [5.29, 6.21, 21.14], [7.41, 8.29, 21.56], [5.29, 10.37, 21.98], [7.41, 1.65, 22.42], [5.29, 3.72, 22.85], [7.41, 5.79, 23.26], [5.29, 7.91, 23.63], [7.41, 10.0, 24.06], [5.29, 1.22, 24.53], [1.06, 0.98, 13.44]], "top_of_the_easiest_route_A": [[3.17, 7.29, 0.97], [1.06, 5.28, 1.25], [3.17, 3.27, 1.74], [1.06, 3.27, 24.81], [3.17, 5.28, 25.3], [1.06, 7.29, 25.58], [7.41, 7.29, 0.97], [5.29, 5.28, 1.25], [7.41, 3.27, 1.74], [5.29, 3.27, 24.81], [7.41, 5.28, 25.3], [5.29, 7.29, 25.58], [1.06, 7.42, 0.96], [3.17, 5.31, 1.12], [1.06, 3.24, 1.57], [3.17, 3.24, 24.98], [1.06, 5.31, 25.43], [3.17, 7.42, 25.59], [5.29, 7.42, 0.96], [7.41, 5.31, 1.12], [5.29, 3.24, 1.57], [7.41, 3.24, 24.98], [5.29, 5.31, 25.43], [7.41, 7.42, 25.59], [1.06, 1.25, 2.17], [3.18, 10.06, 2.6], [1.06, 7.97, 2.87], [3.17, 5.79, 3.31], [1.06, 3.74, 3.74], [3.17, 1.67, 4.14], [1.06, 10.36, 4.59], [3.17, 8.28, 4.95], [1.06, 6.23, 5.38], [3.18, 4.15, 5.78], [1.06, 2.07, 6.2], [3.17, 0.01, 6.61], [1.06, 8.68, 7.06], [3.17, 6.61, 7.55], [1.06, 4.54, 7.82], [3.16, 2.54, 8.31], [1.06, 0.43, 8.64], [3.18, 9.1, 9.1], [1.06, 7.1, 9.53], [3.44, 5.0, 10.0], [1.06, 2.79, 10.38], [3.18, 0.74, 10.63], [1.06, 9.57, 11.06], [3.15, 7.57, 11.53], [1.06, 5.68, 12.33], [3.04, 3.64, 12.26], [1.06, 3.5, 14.25], [3.19, 5.54, 14.5], [1.06, 7.53, 15.06], [3.17, 9.54, 15.5], [1.06, 0.72, 15.91], [3.16, 2.84, 16.13], [1.06, 5.0, 16.6], [3.17, 7.04, 17.04], [1.06, 9.14, 17.47], [3.19, 0.43, 17.9], [1.06, 2.5, 18.24], [3.18, 4.57, 18.67], [1.06, 6.64, 19.08], [3.17, 8.71, 19.49], [1.06, 0.0, 19.92], [3.17, 2.08, 20.38], [1.06, 4.14, 20.78], [3.18, 6.23, 21.19], [1.06, 8.3, 21.6], [3.18, 10.37, 21.95], [1.06, 1.68, 22.39], [3.17, 3.74, 22.81], [1.06, 5.8, 23.22], [3.18, 7.98, 23.68], [1.06, 10.06, 23.95], [3.18, 1.26, 24.37], [5.29, 1.25, 2.17], [7.41, 10.06, 2.6], [5.29, 7.97, 2.87], [7.41, 5.79, 3.31], [5.29, 3.74, 3.73], [7.41, 1.67, 4.14], [5.29, 10.37, 4.59], [7.41, 8.28, 4.95], [5.29, 6.24, 5.36], [7.4, 4.15, 5.78], [5.29, 2.07, 6.18], [7.41, 0.01, 6.61], [5.29, 8.71, 7.05], [7.41, 6.61, 7.55], [5.29, 4.55, 7.79], [7.42, 2.54, 8.31], [5.29, 0.38, 8.61], [7.4, 9.1, 9.1], [5.29, 7.14, 9.52], [7.14, 4.99, 10.0], [5.29, 2.73, 10.23], [7.4, 0.74, 10.63], [5.29, 9.58, 11.07], [7.43, 7.57, 11.53], [5.29, 5.81, 12.37], [7.54, 3.64, 12.26], [5.29, 3.4, 14.27], [7.39, 5.54, 14.5], [5.29, 7.54, 15.06], [7.41, 9.54, 15.5], [5.29, 0.76, 15.84], [7.41, 2.84, 16.12], [5.29, 5.01, 16.58], [7.41, 7.04, 17.04], [5.29, 9.13, 17.47], [7.39, 0.44, 17.9], [5.29, 2.5, 18.21], [7.4, 4.57, 18.67], [5.29, 6.65, 19.07], [7.4, 8.71, 19.49], [5.29, 0.0, 19.94], [7.41, 2.08, 20.38], [5.29, 4.14, 20.79], [7.4, 6.23, 21.2], [5.29, 8.29, 21.61], [7.4, 10.37, 21.95], [5.29, 1.67, 22.39], [7.41, 3.74, 22.81], [5.29, 5.8, 23.22], [7.4, 7.98, 23.68], [5.29, 10.06, 23.95], [7.4, 1.26, 24.37], [3.18, 1.22, 2.0], [1.06, 10.0, 2.48], [3.18, 7.91, 2.92], [1.06, 5.8, 3.29], [3.17, 3.72, 3.7], [1.06, 1.66, 4.13], [3.18, 10.38, 4.56], [1.06, 8.3, 4.98], [3.17, 6.22, 5.41], [1.06, 4.16, 5.81], [3.17, 2.08, 6.22], [1.06, -0.01, 6.62], [3.17, 8.7, 7.03], [1.06, 6.62, 7.48], [3.19, 4.57, 7.9], [1.06, 2.5, 8.28], [3.17, 0.41, 8.67], [1.06, 9.12, 9.12], [3.18, 7.04, 9.6], [1.06, 3.52, 12.26], [3.17, 2.86, 10.39], [1.06, 0.82, 10.76], [3.16, 9.61, 11.23], [1.06, 7.6, 11.7], [3.16, 5.63, 12.27], [3.19, 3.38, 14.18], [1.06, 5.49, 14.45], [3.17, 7.56, 14.91], [1.06, 9.54, 15.39], [3.16, 0.8, 15.81], [1.06, 2.87, 16.2], [3.17, 4.99, 16.58], [1.06, 7.07, 17.0], [3.18, 9.14, 17.44], [1.06, 0.42, 17.87], [3.17, 2.5, 18.27], [1.06, 4.57, 18.68], [3.17, 6.63, 19.11], [1.06, 8.71, 19.53], [3.17, 0.0, 19.93], [1.06, 2.09, 20.32], [3.18, 4.16, 20.74], [1.06, 6.23, 21.16], [3.18, 8.31, 21.57], [1.06, 10.38, 22.0], [3.17, 1.66, 22.43], [1.06, 3.72, 22.86], [3.17, 5.8, 23.27], [1.06, 7.92, 23.64], [3.18, 10.0, 24.07], [1.06, 1.22, 24.54], [7.41, 1.22, 2.0], [5.29, 10.0, 2.48], [7.41, 7.91, 2.92], [5.29, 5.8, 3.29], [7.41, 3.72, 3.7], [5.29, 1.65, 4.12], [7.41, 10.38, 4.56], [5.29, 8.31, 4.98], [7.41, 6.22, 5.41], [5.29, 4.16, 5.78], [7.41, 2.08, 6.22], [5.29, -0.02, 6.6], [7.41, 8.7, 7.03], [5.29, 6.65, 7.45], [7.39, 4.57, 7.9], [5.29, 2.46, 8.23], [7.41, 0.41, 8.67], [5.29, 9.15, 9.12], [7.4, 7.04, 9.6], [7.41, 2.86, 10.39], [5.29, 0.77, 10.65], [7.42, 9.61, 11.23], [5.29, 7.68, 11.75], [7.43, 5.63, 12.27], [5.29, 4.42, 11.12], [7.39, 3.37, 14.18], [5.29, 5.48, 14.45], [7.41, 7.56, 14.91], [5.29, 9.58, 15.32], [7.42, 0.8, 15.81], [5.29, 2.89, 16.18], [7.4, 4.99, 16.58], [5.29, 7.07, 17.0], [7.4, 9.14, 17.44], [5.29, 0.41, 17.88], [7.41, 2.5, 18.27], [5.29, 4.57, 18.68], [7.41, 6.63, 19.11], [5.29, 8.71, 19.53], [7.4, 0.0, 19.93], [5.29, 2.09, 20.32], [7.4, 4.16, 20.74], [5.29, 6.23, 21.15], [7.41, 8.31, 21.57], [5.29, 10.38, 21.99], [7.41, 1.66, 22.43], [5.29, 3.72, 22.86], [7.41, 5.8, 23.27], [5.29, 7.92, 23.64], [7.41, 10.0, 24.07], [5.29, 1.22, 24.54], [-3.18, 1.07, 13.42]]}, "notes_on_the_results": {"doubts": ["For Cl in place of N, with one N vacancy, at the boundary: the final single point at its highest point along [1-50] is magnetic, which lowers it by 0.09 eV in r²SCAN and 0.05 eV in RPBE, and it wasn't relaxed in that state."]}, "run_times": ["search for forms and paths on the learned potential PET-MAD (231 atoms): 13,079 s on 16 vCPUs (AMD EPYC).", "r²SCAN relaxations of forms, paths and saddles in the DFT code, 19 runs (231 atoms): 23 to 228 s each on one H100.", "force constants on the learned potential PET-MAD, from which DFT's optimiser starts, 15 runs (231 atoms): 72 to 503 s each on 8 vCPUs (AMD EPYC, Intel Xeon).", "search for forms and paths on the learned potential PET-MAD, 15 runs (127 to 231 atoms): 3 to 2,168 s each on 8 vCPUs (AMD EPYC, Intel Xeon).", "r²SCAN single point, with a search for lower electronic states, in the DFT code, 19 runs (127 to 231 atoms): 34 to 138 s each on one H100.", "PBEsol stresses of the perfect crystal, for its lattice, in the DFT code (2 atoms): 5 s on 16 vCPUs (AMD EPYC).", "PBEsol single point, with a search for lower electronic states, in the DFT code, 9 runs (127 to 232 atoms): 20 to 98 s each on one H100.", "RPBE stresses of the perfect crystal, for its lattice, in the DFT code (2 atoms): 5 s on 16 vCPUs (AMD EPYC).", "RPBE single point, with a search for lower electronic states, in the DFT code, 9 runs (127 to 232 atoms): 21 to 75 s each on one H100.", "r²SCAN single point, with a search for lower electronic states, in the DFT code (232 atoms): 71 s on one H200.", "r²SCAN relaxations of forms, paths and saddles in the DFT code, 8 runs (127 atoms): 300 to 1,125 s each on 8 vCPUs (AMD EPYC 9755).", "r²SCAN single point, with a search for lower electronic states, in the DFT code (128 atoms): 316 s on 16 vCPUs (AMD EPYC).", "PBEsol single point, with a search for lower electronic states, in the DFT code (128 atoms): 151 s on 16 vCPUs (AMD EPYC).", "RPBE single point, with a search for lower electronic states, in the DFT code (128 atoms): 141 s on 16 vCPUs (AMD EPYC)."]}